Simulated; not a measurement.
{"formula": "KYb(NH2)4", "space_group": "C2/c", "property": "Bader charges", "method": {"name": "r²SCAN, with Bader's analysis of the density", "program": "our DFT code", "known_error": "In our tests on over 100 crystals, our DFT code's and VASP's mean charges of an element differed by 0.01 e in the median, and by about 0.3 e at most, in perchlorates, where our DFT code's match a calculation with all the electrons."}, "notes": ["A Bader charge is not an oxidation state: in a salt it's usually smaller, and in an alloy it also counts how the atoms share the space.", "Our own script averages the atoms' charges, and gives any maximum of the density on a bond between two like atoms of a non-metal or metalloid to those atoms.", "The values leave out spin–orbit coupling.", "The remaining notes are on the crystal's structure and ground state.", "r²SCAN binds trivalent Yb too weakly, by about 0.6 eV for each Yb atom beyond its usual error, and divalent YbCl₂ by 0.4, in our tests against measurement. It also puts Yb's filled 4f levels too high, which narrows the gap of a compound of divalent Yb or closes it.", "Beside the open 4f shell of trivalent Ce, Eu or Yb, the gap in r²SCAN usually opens at the 4f levels, and was 4 to 8 times too narrow in our tests on five oxides.", "With spin–orbit coupling a gap in r²SCAN is usually too narrow, so it needn't be nearer the real one than the gap without.", "r²SCAN can choose the wrong magnetic order, or give one to a crystal that really has none."], "caution": "The crystal's structure or ground state is in some doubt; see the notes after the results.", "structure": {"cell": {"a": 7.194, "b": 16.335, "c": 5.903, "beta": 120.28}, "sites": [["K", "4e", 0, 0.1941, 0.25], ["Yb", "4e", 0, 0.4358, 0.25], ["N", "8f", 0.2137, 0.4562, 0.708], ["N", "8f", 0.2101, 0.3368, 0.2071], ["H", "8f", 0.1435, 0.3094, 0.0272], ["H", "8f", 0.1339, 0.0212, 0.2079], ["H", "8f", 0.1444, 0.1441, 0.7628], ["H", "8f", 0.2151, 0.4176, 0.8449]], "relaxed_in": "r²SCAN", "starting_structure": "a guess, made by putting other elements into another crystal's structure, and relaxing or resizing it with learned potentials"}, "values": {"mean_charges_e": {"K": 0.84, "Yb": 2.1, "N": -1.37, "H": 0.32}, "mean_basin_volumes_Å3": {"K": 20.9, "Yb": 13.3, "N": 18.6, "H": 5.1}}, "ground_state": {"method": "r²SCAN", "program": "our DFT code", "energy_above_hull_meV_per_atom": 0, "magnetic_order": "ferromagnetic", "kind_of_order_is_decided_in_this_method": false}, "notes_on_the_results": {"notes": ["The remaining notes are on the crystal's structure and ground state.", "The magnetic order is undecided, since the lowest states are too close to rank with confidence."]}, "run_times": {"this_property": ["Our DFT code, r²SCAN single point with Bader charges (28 atoms, 160 k-points, spin-polarised): 57 s on 16 vCPUs (AMD EPYC)."]}}